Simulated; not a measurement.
{"material": "amorphous Fe₈₁B₁₂Ni₇", "nominal_atomic_percent": {"B": 12.0, "Fe": 81.0, "Ni": 7.0}, "how_its_cells_were_made": "The learned potential PET-OMat-S 1.0 cooled 4 melts of about 100 atoms (starting temperature 2600 K) at 71 to 72 K/ps, with its pressure corrected to DFT's, to 45% of their starting temperature, and then to 300 K in a few ps. VASP, in r²SCAN at one k-point, with collinear spin from a ferromagnetic start, then relaxed each glass's atoms and volume at 0 K. So fast a quench leaves more disorder than a real glass has, and the composition may really crystallise or unmix.", "cell": "Number 2 of 4. One cell's values scatter about the glass's.", "atoms_in_the_cell": {"B": 12, "Fe": 81, "Ni": 7}, "structure": {"method": "A learned potential's quench, relaxed in r²SCAN by VASP.", "cubic_cell_side_angstrom": 10.382, "positions_angstrom": {"B": [[6.21, 4.03, 8.28], [1.81, 5.3, 9.93], [7.77, 7.2, 1.85], [3.02, 1.2, 3.83], [5.01, 8.76, 7.08], [7.08, 5.86, 4.71], [4.13, 0.43, 1.39], [0.01, 7.09, 7.74], [5.2, 5.79, 1.26], [6.45, 10.06, 3.57], [4.59, 2.15, 6.48], [7.14, 1.32, 0.67]], "Fe": [[3.92, 3.0, 4.65], [6.95, 2.25, 9.19], [2.63, 5.47, 5.59], [4.89, 4.41, 6.57], [1.21, 2.55, 3.54], [3.57, 5.01, 8.68], [6.43, 7.73, 3.78], [5.6, 0.41, 7.48], [1.08, 9.49, 0.11], [8.82, 6.81, 3.56], [2.99, 2.48, 1.92], [0.59, 3.73, 5.76], [2.53, 3.12, 9.74], [8.65, 2.21, 5.0], [8.11, 0.78, 7.1], [9.35, 3.17, 2.74], [7.0, 6.23, 0.16], [10.2, 8.59, 4.52], [9.7, 8.62, 9.2], [8.22, 9.09, 2.68], [5.74, 7.85, 1.43], [7.06, 3.37, 1.44], [4.97, 2.22, 0.62], [0.14, 3.79, 9.32], [2.64, 4.71, 3.25], [10.33, 0.8, 6.02], [8.98, 5.22, 1.39], [7.26, 8.94, 7.27], [10.06, 0.58, 3.33], [8.91, 2.49, 0.23], [7.55, 10.36, 9.43], [6.63, 2.68, 6.82], [1.7, 6.65, 1.34], [10.18, 6.12, 9.72], [8.1, 6.98, 8.38], [3.48, 9.09, 8.53], [4.9, 5.64, 4.53], [1.9, 9.78, 4.77], [4.92, 4.02, 2.49], [2.8, 3.43, 7.06], [3.45, 8.85, 0.86], [7.29, 4.94, 6.62], [4.03, 0.32, 5.47], [6.14, 10.13, 1.55], [9.76, 7.64, 1.12], [8.22, 9.98, 4.91], [7.63, 1.33, 2.83], [3.25, 1.02, 7.8], [1.42, 5.4, 7.77], [9.83, 0.75, 8.94], [5.52, 4.37, 10.19], [6.29, 1.27, 5.09], [3.88, 8.02, 5.17], [6.03, 7.05, 6.25], [2.11, 1.69, 5.68], [5.76, 8.31, 9.09], [5.06, 1.5, 3.05], [8.03, 4.51, 9.26], [5.87, 6.01, 8.37], [1.75, 7.46, 9.16], [8.39, 7.09, 5.88], [9.1, 2.91, 7.43], [8.86, 4.66, 4.78], [6.63, 3.59, 4.24], [4.08, 6.82, 10.14], [2.8, 0.76, 10.14], [2.13, 0.26, 2.23], [1.34, 9.93, 7.74], [0.75, 1.72, 0.83], [1.97, 7.25, 3.96], [6.78, 5.56, 2.65], [3.82, 6.96, 7.37], [4.22, 9.46, 3.22], [3.96, 6.79, 2.59], [9.21, 0.09, 0.99], [0.39, 5.39, 3.36], [1.11, 2.05, 7.99], [3.35, 4.79, 0.91], [9.74, 8.87, 6.83], [5.15, 0.22, 9.81], [0.96, 4.16, 1.27]], "Ni": [[0.24, 6.36, 5.56], [0.86, 8.75, 2.46], [1.73, 7.86, 6.57], [7.74, 8.48, 0.26], [5.91, 9.34, 5.37], [9.5, 5.23, 7.34], [4.71, 2.67, 8.51]]}}, "density": {"method": "The volume that VASP's r²SCAN gave after the learned potential's quench.", "known_error": "Against 31 measured amorphous metals it was 3% high on average, and its root-mean-square error in a change was 9%.", "g_per_cm3": 7.51}}